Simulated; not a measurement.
{"formula": "Pr5Ge3C", "space_group": "P6_3/mcm", "property": "optical response and colour of a metal", "method": {"name": "r²SCAN", "program": "our DFT code", "known_error": "In our tests on 21 metals, its reflectance near 633 nm missed the measured one by 4 percentage points in the median, but by 19 to 28 in copper, TiN and AuAl₂, and in an earlier test by 38 in VN."}, "notes": ["The spectrum is that of independent particles, without local fields or spin–orbit coupling. The free electrons' damping isn't calculated, but taken as 0.1 eV. The transitions between bands are smeared by 0.1 eV, and their lifetimes, which would smooth peaks and dips, are left out.", "A reflectance is a flat surface's at normal incidence, and the colour is that of its mirror reflection in daylight. They and ε are means over polarisations. The film is free-standing and has that mean ε, and the sunlight is AM1.5G. The sphere is far smaller than the wavelength, and a value for a range is a mean over photon energy. The dip is the lowest clear local minimum from 390 to 750 nm, and its place is only rough.", "The 4f electrons of Pr are held in the core, so every transition from or to them is missing.", "The lowest plasmon is taken as the first energy at which ε₁ rises through zero with an ε₂ under 2, or under 5 if that zero is sharp. The strongest peak of energy loss can lie far higher. Over 8 eV ε₁ often grazes zero, so the plasmon can be many eV wide, and another zero could have counted. Its energy hasn't been tested against measurement.", "The remaining notes are on the crystal's structure and ground state.", "Pr is calculated as trivalent, with its 4f electrons held in the core, so their moment and levels are left out. Its PAW file is pslibrary's, regenerated with an added f projector that was set by agreement with VASP."], "values": {"unscreened_plasma_energy_of_free_electrons_eV": 1.61, "least_unscreened_plasma_energy_over_polarisations_eV": 1.01, "polarisation_of_plasmon_and_onset": "along c", "lowest_plasmon_eV": 13.34, "interband_onset_eV": null, "reflectance_percent": {"450 nm": 40, "550 nm": 44, "633 nm": 43, "650 nm": 44}, "permittivity_at_633_nm": {"ε1": 6.3, "ε2": 15}, "dip_in_reflectance": {"wavelength_nm": 400, "reflectance_percent": 37}, "interband_ε2": {"0.5 eV": 31, "0.75 eV": 26, "1 eV": 25, "1.25 eV": 19, "1.5 eV": 16, "2 eV": 15, "3 eV": 10, "5 eV": 11}, "colour_CIELAB": {"L*": 72, "a*": -2, "b*": 4, "C*": 4}, "sunlight_absorbed_by_an_opaque_piece_percent": 54, "daylight_through_a_10_nm_film_percent": 31, "width_of_hyperbolic_range_eV": 0.0, "absorption_of_a_small_sphere_in_water_um2_per_um3": {"400 to 700 nm": 15, "700 to 1350 nm": 6.4}, "mean_interband_ε2_from_800_to_2500_nm": 22}, "structure": {"cell": {"a": 8.89, "c": 6.905}, "sites": [["Pr", "4d", "1/3", "2/3", 0], ["Pr", "6g", 0.222, 0, 0.25], ["Ge", "6g", 0.5874, 0, 0.25], ["C", "2b", 0, 0, 0]], "relaxed_in": "r²SCAN", "starting_structure": "a calculated one from the Materials Project"}, "ground_state": {"method": "r²SCAN", "program": "our DFT code", "energy_above_hull_meV_per_atom": 101, "magnetic_order_without_4f_moments": "none"}, "notes_on_the_results": {"notes": ["The free electrons' plasma energy is 1.61 eV (1.0 across c and 2.4 along c). The plasmon is given for light polarised along c, where the crystal conducts best. That polarisation's ε₁ first rises through zero at 0.62 eV, but with an ε₂ of 22 that is too damped to count as a plasmon. The lowest zero that is sharp, or has little loss, is the plasmon at 13.34 eV.", "For light polarised along c, the ε₂ of the transitions between bands is already over 1 at 0.3 eV, the lowest energy that is looked at, so no onset is given. A clear window, in which it stays under 1 just above the plasmon, is looked for only where the plasmon lies under 5 eV.", "The absorption of a small sphere of it in water has no strong, clear peak between 0.5 and 5 eV, but rises to 48 μm² per μm³ by 5 eV. The sphere's plasmon needs ε₁ near −3.5 and a small ε₂.", "From 4.21 eV to 4.74 eV, ε₁ is negative for one polarisation and positive for another, and that is the widest of several such stretches. But to count as hyperbolic it has to be larger in size than ε₂ in both, and no such range is 0.05 eV wide. Within that stretch it comes nearest at 4.60 eV, where ε is 1.3 + 12i across c and −1.1 + 10i along c."]}, "run_times": {"this_property": ["Our DFT code, r²SCAN single point with independent-particle optics (18 atoms, 175 k-points, 282 bands, k·p interpolation between the k-points): 2.2 min on 4 vCPUs (AMD EPYC)."]}}